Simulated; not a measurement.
{"formula": "CoPd5Te", "space_group": "P4/mmm", "property": "plasma frequency and Fermi velocity", "method": {"name": "r²SCAN", "program": "The DFT code and BoltzTraP2 26.3.1", "known_error": "In our tests on 28 metals, its plasma frequencies missed the measured ones by 13% in the median and were mostly too high, most of all in the magnets Fe and FeSn, at 1.7 and 2.6 times the measured."}, "notes": ["BoltzTraP2 interpolated the bands from 243 irreducible k-points. The sums over the Fermi surface are at 300 K, without spin–orbit coupling. The plasma frequency is Drude's, unscreened. All electrons are taken to have one mean free path λ, which isn't calculated. Correlations that make electrons heavier are left out.", "These are the figures of the magnetic order that is given, and can change much with that order.", "The remaining notes are on the crystal's structure and ground state.", "r²SCAN can give a metal moments that are too large, or that the real one lacks, and can choose the wrong order.", "r²SCAN puts the magnetic metals Cr, Fe and Co too low in energy beside many of their compounds, so this crystal's energy above the hull may be too high."], "values": {"plasma_frequency_eV": 2.77, "rms_fermi_velocity_1e5_m_per_s": 3.69, "resistivity_times_mean_free_path_1e-16_ohm_m2": 27.2, "lowest_plasma_frequency_eV": 2.63, "highest_plasma_frequency_eV": 3.04, "resistivity_times_mean_free_path_along_best_axis_1e-16_ohm_m2": 26.2, "resistivity_times_mean_free_path_along_worst_axis_1e-16_ohm_m2": 29.6}, "structure": {"cell": {"a": 3.981, "c": 7.321}, "sites": [["Co", "1a", 0, 0, 0], ["Pd", "1c", 0.5, 0.5, 0], ["Pd", "4i", 0, 0.5, 0.2542], ["Te", "1d", 0.5, 0.5, 0.5]], "relaxed_in": "r²SCAN", "starting_structure": "a calculated one from the Alexandria database"}, "ground_state": {"method": "r²SCAN", "program": "dft", "energy_above_hull_meV_per_atom": 31, "magnetic_order": "antiferromagnetic"}, "notes_on_the_results": {"notes": ["The plasma frequency is 2.63 eV in the ab plane and 3.04 along c, with a root mean square of 2.77. On their own k-mesh, these sums have 0.36 states per eV and atom at the Fermi level.", "The resistivity times λ is 26.2 × 10⁻¹⁶ Ω m² in the ab plane and 29.6 along c, with a harmonic mean of 27.2."]}, "run_times": {"this_property": ["r²SCAN single point with band energies, 5 runs (14 atoms, 392 k-points, spin-polarised): from 24 s (bands at 98 k-points) to 1.7 min (bands at 320 k-points) on 16 vCPUs, summing to 4.2 min.", "BoltzTraP2, band interpolation and Boltzmann transport, 3 runs (14 atoms, 20 bands): from 4 s (45 irreducible k-points) to 6 s (243 irreducible k-points) on 4 vCPUs (Intel Xeon), summing to 14 s.", "Together these used 67 vCPU-minutes."]}}